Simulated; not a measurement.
{"formula": "Sr2V3O8", "space_group": "C2/m", "property": "a calculation that gave no result", "of": {"calculation": "magnetocrystalline anisotropy", "settings": {"functional": "r2SCAN", "self-consistent": false}}, "method": {"name": "magnetocrystalline anisotropy, for the crystal as relaxed in r²SCAN+U (U = 1 eV on V)", "program": "dft"}, "notes": ["The remaining notes are on the crystal's structure and ground state.", "r²SCAN+U can choose the wrong magnetic order, or give one to a crystal that really has none.", "A U can give moments to a compound with one d electron that really has none, as it does the metal SrVO₃, and VO₂, whose ions really pair."], "caution": "The crystal's structure or ground state is in some doubt; see the notes after the results.", "structure": {"cell": {"a": 11.706, "b": 6.298, "c": 4.934, "beta": 110.93}, "sites": [["Sr", "4i", 0.2774, 0, 0.8377], ["V", "2a", 0, 0, 0], ["V", "4h", 0, 0.2707, 0.5], ["O", "4i", 0.096, 0, 0.3867], ["O", "4i", 0.3999, 0, 0.5292], ["O", "8j", 0.0959, 0.2153, 0.8792]], "relaxed_in": "r²SCAN+U (U = 1 eV on V)", "starting_structure": "a guess, made by putting other elements into another crystal's structure, and relaxing or resizing it with learned potentials"}, "ground_state": {"method": "r²SCAN+U", "program": "dft", "energy_above_hull_meV_per_atom": 71, "magnetic_order": "ferromagnetic", "kind_of_order_is_decided_in_this_method": false}, "notes_on_the_results": {"notes": ["The anisotropy is not settled, since second variation couldn't be solved, and self-consistent runs alone aren't made for an order of so low a symmetry. The finest k-mesh has 100 points, with a smearing of 0.05 eV.", "The remaining notes are on the crystal's structure and ground state.", "The magnetic order is undecided, since the lowest states are too close to rank with confidence.", "The gap depends on the order: in r²SCAN+U and on the same k-points, another state, with opposed spins and no net moment, has a gap that is 0.06 eV wider."]}, "run_times": {"this_calculation": ["r²SCAN single point with force-theorem magnetic anisotropy, stopped by an error (13 atoms, 60 k-points, spin-polarised): 20 s on 16 vCPUs (AMD EPYC).", "r²SCAN single point, 2 runs (13 atoms, spin-polarised): 23 s (60 k-points) and 35 s (100 k-points) on 4 vCPUs (AMD EPYC).", "pymatgen, Ewald sums of magnetic dipoles: 1 s on 4 vCPUs (AMD EPYC).", "Together these used 9.3 vCPU-minutes."]}}